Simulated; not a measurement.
{"formula": "TlTbIn2Cl6", "space_group": "R3", "property": "relaxed structure and formation energy", "method": {"name": "r²SCAN+rVV10", "program": "our DFT code"}, "notes": ["A learned potential took the relaxation's first steps, and DFT finished it. No distortion of lower symmetry was looked for, except any that an order of spins or orbitals brings, so the crystal may be unstable against one.", "The values with spin–orbit coupling rest on a further run, with no atom moved. All the others leave it out. In our tests on six compounds, our DFT code and VASP differed by 0.01 eV per atom on average in the coupling's effect on the formation energy.", "The hull is built from a list of measured and predicted phases of these elements, in the same method. Most of those were relaxed by a learned potential and then loosely by DFT, which in a few left the potential's cell as it was.", "A label such as In1 counts that element's sites, in the structure's order.", "Our list of phases has no other structure of this formula, so none was compared.", "Tb is calculated as trivalent, with its 4f electrons held in the core, so their moment and levels are left out. Its PAW file is pslibrary's, regenerated with an added f projector that was set by agreement with VASP.", "Holding 4f in the core leaves false steps in formation energy from one lanthanide to the next. The energy above the hull mostly cancels these steps. A frozen 4f shell overstates the lanthanides' contraction. In our r²SCAN tests against measured cells, insulators' volumes were typically 2% too large with Pr or Nd and 1 to 2% too small with Dy to Tm, against 0.5% too large with Y, La or Lu.", "The gap in r²SCAN+rVV10 is usually too narrow, but the 4f levels that are left out, above all Pr's and Tb's, can really lie inside a wide gap, and make the real one narrower still.", "With spin–orbit coupling a gap in r²SCAN+rVV10 is usually too narrow, so it needn't be nearer the real one than the gap without.", "Its values with spin–orbit coupling are our DFT code's without it, plus the changes that VASP finds in r²SCAN, since our DFT code can't add it with our PAW files that hold 4f electrons in the core."], "caution": "Some of these results are doubtful; see the notes after them.", "values": {"formation_energy_eV_per_atom": -1.702, "energy_above_hull_meV_per_atom": 61, "band_gap_eV": 3.26, "gap_is_direct": false, "least_direct_gap_eV": 3.38, "density_g_per_cm3": 4.42, "volume_Å3_per_atom": 30.25, "magnetic_order_without_4f_moments": "none", "formation_energy_with_spin_orbit_eV_per_atom": -1.683, "band_gap_with_spin_orbit_eV": 3.1, "least_direct_gap_with_spin_orbit_eV": 3.22, "dimensions_of_bonding": 3, "is_polar": true, "nearest_neighbours_Å": {"Tb–Cl": 2.63, "In–Cl": 2.98, "Tl–Cl": 3.07}, "neighbours": {"Tl": "6 Cl (3 at 3.07 and 3 at 3.24 Å) and 1 In at 3.75 Å", "Tb": "6 Cl (3 at 2.63 and 3 at 2.67 Å) [TbCl₆ octahedron, angles 81 to 99°]", "In1": "6 Cl (3 at 2.98 and 3 at 3.25 Å) and 1 Tl at 3.75 Å", "In2": "6 Cl (3 at 3.16 and 3 at 3.31 Å)", "Cl1": "1 Tb at 2.63 Å, 1 Tl at 3.24 Å and 2 In at 3.25 and 3.31 Å", "Cl2": "1 Tb at 2.67 Å, 2 In at 2.98 and 3.16 Å and 1 Tl at 3.07 Å"}, "shortest_distances_of_other_pairs_Å": {"Tb–In": 3.96}, "lowest_mixture_of_other_formulas": [{"formula": "TbIn2Cl5", "space_group": "Pnma", "share_of_atoms": 0.4, "formation_energy_eV_per_atom": -1.882, "structure_is_by_analogy": true}, {"formula": "Tl2TbCl5", "space_group": "Pnma", "share_of_atoms": 0.4, "formation_energy_eV_per_atom": -2.019, "structure_is_from": "Alexandria"}, {"formula": "In7Cl9", "space_group": "Pa-3", "share_of_atoms": 0.178, "formation_energy_eV_per_atom": -1.137, "structure_is_from": "the Materials Project"}, {"formula": "In", "share_of_atoms": 0.022}], "energy_above_that_mixture_meV_per_atom": 61}, "structure": {"cell": {"a": 7.97, "c": 16.498}, "sites": [["Tl", "3a", 0, 0, 0], ["Tb", "3a", 0, 0, 0.4674], ["In", "3a", 0, 0, 0.2272], ["In", "3a", 0, 0, 0.7483], ["Cl", "9b", 0.0172, 0.4152, 0.2106], ["Cl", "9b", 0.0809, 0.6662, 0.0273]], "relaxed_in": "r²SCAN+rVV10", "before_relaxation": {"source": "a calculated one from the Alexandria database", "space_group": "R3", "cell": {"a": 7.838, "c": 19.915}, "sites": [["Tl", "3a", 0, 0, 0], ["Tb", "3a", 0, 0, 0.4901], ["In", "3a", 0, 0, 0.2841], ["In", "3a", 0, 0, 0.7916], ["Cl", "9b", 0.0226, 0.4065, 0.226], ["Cl", "9b", 0.076, 0.6832, 0.0704]]}}, "notes_on_the_results": {"notes": ["The crystal's relaxation moved far from the starting structure.", "Through its 6 Cl, Tl shares a face with 1 In, edges with 3 In, and corners with 6 Tb and 3 In. Through its 6 Cl, Tb shares a face with 1 In, edges with 3 In, and corners with 6 Tl and 3 In. Through its 6 Cl, In1 shares a face with 1 Tb, edges with 3 Tl, and corners with 3 Tb and 6 In (In–Cl–In 105 to 129°). Through its 6 Cl, In2 shares a face with 1 Tl, edges with 3 Tb, and corners with 3 Tl and 6 In (In–Cl–In 105 to 129°).", "The formation energy is relative to hcp Tl, hcp Tb (taken without spin, though weak 5d moments would lower that metal by about 20 meV per atom in r²SCAN with 4f frozen), fcc In and Cl₂ molecules.", "No moments survive from a start with parallel spins.", "The band gap is indirect, from the zone-boundary point k = (0, 0, 1.5) to a point near k = (0.44, −0.22, 1.33). The least direct gap lies at a point near k = (0.33, −0.07, 1.44). Here k is in the reciprocal axes of the conventional cell.", "In VASP's r²SCAN, the gap with spin–orbit coupling is 3.15 eV, against 3.31 eV without it. Its band edges weren't searched for again with spin–orbit coupling, so its gap with that may be too wide."], "on_the_method": {"known_error": "On compounds with a large volume per atom in our tests, it missed measured formation enthalpies by 0.06 eV per atom and volumes by 1.7% on average. Its competing phases and elements may have used any of our builds. Put on one zero, their energies agreed within 0.13 meV per atom in nine of ten, but about one magnetic run in fifty ended in another state."}}, "run_times": {"relaxation_and_ground_state": ["The learned potential PET-OMat, first guess at the structure, which DFT may not use (10 atoms): 5 s on 4 vCPUs (AMD EPYC).", "Our DFT code, r²SCAN+rVV10 single point (10 atoms, 3×3×3 k-mesh, spin-polarised): 25 s on 4 vCPUs (Intel Xeon).", "Our DFT code, r²SCAN+rVV10 relaxation (10 atoms, 3×3×3 k-mesh, 10 steps): 36 s on 4 vCPUs (Intel Xeon).", "Our DFT code, r²SCAN+rVV10 relaxation, 2 runs (10 atoms, 2 steps): 7 s (50 k-points) and 12 s (162 k-points) on 16 vCPUs (Intel Xeon).", "Our DFT code, r²SCAN+rVV10 single point with band energies (10 atoms, 50 k-points, bands at 47 k-points): 12 s on 16 vCPUs (Intel Xeon).", "Our DFT code, r²SCAN+rVV10 single point with band energies, 2 runs (10 atoms, 50 k-points): 13 s (bands at 15 k-points) and 34 s (bands at 33 k-points) on 4 vCPUs (Intel Xeon)."]}}